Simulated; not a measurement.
{"formula": "C12H12CdI2N6", "space_group": "P-1", "property": "surface energy and band edges", "of": {"face": "(0 0 1)", "terminations": ["I, with Cd at 1.22 Å beneath it as cut", "H, with CN at 0.97 Å beneath it as cut"]}, "method": {"name": "r²SCAN+rVV10 on a slab, with HSE06 for the band edges that are marked so", "program": "dft", "known_error": "In our tests on ten faces, ionisation energies were on average 0.4 eV off in HSE06 and 0.8 in r²SCAN, and up to 1.1 and 1.7 too low (MgO), and seven faces' affinities 0.3 and 0.4 eV off on average, and up to 0.9 and 1.2; the surface energy is untested."}, "notes": ["The band edges are the crystal's own, and leave out the face's states in the gap, which either side may hold.", "Layers, chains or molecules can stay where the learned potential left them, with forces under the limit, so the outer atoms' moves are unsure.", "The cut isn't flat, but goes round some atoms.", "The cut breaks 3.2 Cd–N (2.43 Å) bonds per nm², for the two new faces together.", "The slab's two sides differ, so its energy and stress are their means, and any pair of numbers is in the order of the terminations.", "The slab is bare and stoichiometric. A learned potential (PET-OMat) chose its cut and starting positions, from which r²SCAN+rVV10 relaxed it, with its middle held. A reconstruction may have been missed.", "The values leave out spin–orbit coupling.", "The remaining notes are on the crystal's structure and ground state.", "The gap in r²SCAN+rVV10 is typically 20 to 30% too narrow, by our tests."], "structure": {"cell": {"a": 4.063, "b": 7.872, "c": 12.34, "alpha": 91.58, "beta": 92.91, "gamma": 97.23}, "sites": [["Cd", "1a", 0, 0, 0], ["C", "2i", 0.0138, 0.6558, 0.8379], ["C", "2i", 0.0005, 0.4434, 0.2575], ["C", "2i", 0.1505, 0.1233, 0.2587], ["C", "2i", 0.1795, 0.227, 0.3537], ["C", "2i", 0.26, 0.2675, 0.5587], ["C", "2i", 0.3009, 0.1655, 0.4582], ["N", "2i", 0.0562, 0.1828, 0.1637], ["N", "2i", 0.0963, 0.3862, 0.3529], ["N", "2i", 0.442, 0.0271, 0.4511], ["H", "2i", 0.0665, 0.4275, 0.7442], ["H", "2i", 0.0177, 0.3134, 0.5557], ["H", "2i", 0.0867, 0.6069, 0.9155], ["H", "2i", 0.2051, -0.0078, 0.2603], ["H", "2i", 0.2977, 0.1934, 0.6303], ["H", "2i", 0.4434, 0.3827, 0.5636], ["I", "2i", 0.5146, 0.2222, 0.9012]], "relaxed_in": "r²SCAN+rVV10", "starting_structure": "a measured one from the Crystallography Open Database", "slab": {"atoms": 66, "thickness_A": 24.6, "surface_cell": {"a": 4.06, "b": 7.87, "gamma": 97.2}}}, "values": {"mean_surface_energy_J_per_m2": 0.25, "ionisation_energy_eV": [6.72, 5.41], "electron_affinity_eV": [5.09, 3.78], "ionisation_energy_hse06_eV": [7.04, 5.73], "electron_affinity_hse06_eV": [4.72, 3.4], "filled_surface_states_above_valence_top_eV": 0.36, "mean_tensile_surface_stress_averaged_over_directions_N_per_m": 0.1, "outer_atoms_move_out_from_slab_middle_A": [{"I": 0.17}, {"H": -0.07}]}, "ground_state": {"method": "r²SCAN+rVV10", "program": "dft", "energy_above_hull_meV_per_atom": 249, "magnetic_order": "none"}, "run_times": {"this_property": ["The learned potential PET-OMat, first guess at the structure, which DFT may not use (33 atoms): 13 s on 4 vCPUs (Intel Xeon).", "The learned potential PET-OMat, screening and relaxations of candidate slabs, 5 runs: from 9 s (at most 128 atoms) to 13 min (at most 128 atoms, 11 faces) on 16 vCPUs (AMD EPYC), summing to 33 min.", "r²SCAN+rVV10 relaxation in a fixed cell, 6 runs (cell with vacuum): from 25 s (33 atoms, 12 k-points, 8 steps) to 2.0 min (198 atoms, 4 k-points, 8 steps) on 16 vCPUs (AMD EPYC), summing to 6.9 min.", "r²SCAN+rVV10 single point, 12 runs: from 7 s (33 atoms, 30 k-points) to 83 s (198 atoms, 6 k-points, cell with vacuum) on 16 vCPUs (AMD EPYC), summing to 5.0 min.", "r²SCAN+rVV10 single point (33 atoms, 6 k-points, cell with vacuum): 20 s on 4 vCPUs (AMD EPYC).", "r²SCAN+rVV10 single point with band energies, 5 runs: from 6 s (33 atoms, 30 k-points, bands at 1 k-point) to 2.5 min (198 atoms, 6 k-points, bands at 14 k-points, cell with vacuum) on 16 vCPUs (AMD EPYC), summing to 4.9 min.", "HSE06 single point with band energies (33 atoms, 30 k-points, bands at 2 k-points): 35 s on 16 vCPUs (AMD EPYC).", "HSE06 single point, 3 runs (cell with vacuum): from 25 s (33 atoms, 6 k-points) to 2.2 min (132 atoms, 2 k-points) on 16 vCPUs (AMD EPYC), summing to 3.3 min.", "Together these used 14 vCPU-hours.", "These runs were for 3 cuts of its faces together."]}}